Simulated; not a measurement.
{"formula": "Pd2Au3Al2", "space_group": "C2/m", "property": "orbital make-up of the electronic states", "method": {"name": "r²SCAN, with Löwdin's projections of the states", "program": "our DFT code", "known_error": "In our tests on 61 crystals, our DFT code and VASP agreed within 0.05 eV on a centre and 1 point on a share nine times in ten, but another choice of orbitals often changes a share by 10 to 60% of itself, and typically moves a centre by 0.1 eV, or by 0.3 for an early metal's d and 0.7 for a metal's p."}, "notes": ["Our DFT code projects the states on free atoms' orbitals, made orthogonal by Löwdin's method, and our own script averages over energy, so counts and shares are approximate.", "A shell's centre is the mean energy of the middle 80% of its filled states, over all its element's atoms, and its marks are the means around their 10% and 90% points. Its count includes its share of the bonds, so a formally empty shell has one too.", "Energies are from the Fermi level, and states are counted down to −12 eV, or −17 for Al 3p. A shell may have gaps between its marks, so its centre is a mean and needn't be a level. Weight in a distant band can pull a mark far out, and the centre too.", "Densities of states are of both spins, and are converged to about 5%, except beside narrow peaks and in dips. Those at the Fermi level are averaged over about 0.1 eV, so beside a steep edge they take in its tail.", "The rest of the states lies in shells that aren't named, such as most elements' outer s, or in no orbital, as between the atoms. Most metals' empty p shells aren't projected on, so their neighbours' counts and shares take in part of that weight.", "These states are calculated without spin–orbit coupling, which would split Au 5d."], "values": {"filled_shells": {"Pd 4d": {"electrons_per_atom": 9.4, "centre_eV": -3.28, "lower_mark_eV": -5.8, "upper_mark_eV": -1.9}, "Au 5d": {"electrons_per_atom": 9.7, "centre_eV": -5.08, "lower_mark_eV": -6.8, "upper_mark_eV": -2.7}, "Al 3p": {"electrons_per_atom": 2.3, "centre_eV": -4.37, "lower_mark_eV": -7.8, "upper_mark_eV": -0.7}}, "states_at_the_fermi_level_per_eV_per_atom": 0.26, "mean_states_per_eV_per_atom_in_ranges_from_the_fermi_level": {"−1.5 to 0 eV": 0.34, "−0.3 to 0 eV": 0.27, "0 to 0.3 eV": 0.25, "0 to 1.5 eV": 0.26}, "shares_at_the_fermi_level_percent": {"Al 3p": 34, "Pd 4d": 19, "Au 5d": 12, "the rest": 35}, "states_at_the_fermi_level_per_eV_per_atom_of_its_element": {"Pd 4d": 0.17, "Au 5d": 0.076, "Al 3p": 0.31}}, "structure": {"cell": {"a": 8.562, "b": 4.047, "c": 6.533, "beta": 102.38}, "sites": [["Pd", "4i", 0.4029, 0, 0.2381], ["Au", "2a", 0, 0, 0], ["Au", "4i", 0.1382, 0, 0.4334], ["Al", "4i", 0.2933, 0, 0.8326]], "relaxed_in": "r²SCAN", "starting_structure": "a calculated one from the Alexandria database"}, "ground_state": {"method": "r²SCAN", "program": "our DFT code", "energy_above_hull_meV_per_atom": 50, "magnetic_order": "none"}, "notes_on_the_results": {"notes": ["Within 1.5 eV of the Fermi level the density of states, per eV and atom and averaged over about 0.1 eV, is highest (0.49) at −1.30 eV. Within 1.5 eV of the Fermi level it is lowest (0.24) at +0.35 eV."]}, "run_times": {"this_property": ["Our DFT code, r²SCAN single point with density of states (7 atoms, 600 k-points, 3,564-point k-mesh for the density of states): 21 s on 16 vCPUs (AMD EPYC)."]}}